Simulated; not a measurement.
{"formula": "Y3ZnIn2", "space_group": "P-3m1", "property": "plasma frequency and Fermi velocity", "method": {"name": "r²SCAN", "program": "The DFT code and BoltzTraP2 26.3.1", "known_error": "In our tests on 28 metals, its plasma frequencies missed the measured ones by 13% in the median and were mostly too high, most of all in the magnets Fe and FeSn, at 1.7 and 2.6 times the measured."}, "notes": ["BoltzTraP2 interpolated the bands from 1429 irreducible k-points. The sums over the Fermi surface are at 300 K, without spin–orbit coupling. The plasma frequency is Drude's, unscreened. All electrons are taken to have one mean free path λ, which isn't calculated. Correlations that make electrons heavier are left out."], "values": {"plasma_frequency_eV": 2.9, "rms_fermi_velocity_1e5_m_per_s": 3.65, "resistivity_times_mean_free_path_1e-16_ohm_m2": 24.3, "lowest_plasma_frequency_eV": 2.8, "highest_plasma_frequency_eV": 3.1, "resistivity_times_mean_free_path_along_best_axis_1e-16_ohm_m2": 21.6, "resistivity_times_mean_free_path_along_worst_axis_1e-16_ohm_m2": 26.0}, "structure": {"cell": {"a": 5.227, "c": 12.823}, "sites": [["Y", "2c", 0, 0, 0.2445], ["Y", "2d", "1/3", "2/3", 0.0822], ["Y", "2d", "1/3", "2/3", 0.5885], ["Zn", "2d", "1/3", "2/3", 0.8346], ["In", "1a", 0, 0, 0], ["In", "1b", 0, 0, 0.5], ["In", "2d", "1/3", "2/3", 0.3295]], "relaxed_in": "r²SCAN", "starting_structure": "a calculated one from the Alexandria database"}, "ground_state": {"method": "r²SCAN", "program": "dft", "energy_above_hull_meV_per_atom": 39, "magnetic_order": "none"}, "notes_on_the_results": {"notes": ["The plasma frequency is 2.80 eV in the ab plane and 3.10 along c, with a root mean square of 2.90. On their own k-mesh, these sums have 0.61 states per eV and atom at the Fermi level.", "The resistivity times λ is 26.0 × 10⁻¹⁶ Ω m² in the ab plane and 21.6 along c, with a harmonic mean of 24.3."]}, "run_times": {"this_property": ["r²SCAN single point with band energies (12 atoms, 144 k-points, bands at 31 k-points): 11 s on 4 vCPUs (AMD EPYC).", "r²SCAN single point with band energies, 8 runs (12 atoms, 144 k-points): from 10 s (bands at 91 k-points) to 74 s (bands at 1,429 k-points) on 16 vCPUs, summing to 4.2 min.", "BoltzTraP2, band interpolation and Boltzmann transport, 5 runs (12 atoms): from 6 s (8 bands, 31 irreducible k-points) to 18 s (9 bands, 1,429 irreducible k-points) on 4 vCPUs (AMD EPYC), summing to 49 s.", "Together these used 72 vCPU-minutes."]}}